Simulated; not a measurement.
{"formula": "AgTiO(AsO4)", "space_group": "C2/c", "property": "electric field gradients and quadrupole couplings", "method": {"name": "r²SCAN", "program": "dft", "known_error": "In our tests on 74 crystals, 83 quadrupole couplings of various elements lay typically 10% from the measured ones, and within 25% four times in five, though small ones can be far off."}, "notes": ["The gradients are for atoms at rest. Vzz is the tensor's principal value of largest size. A coupling is the size of eQVzz/h, for the isotope's tabulated quadrupole moment Q (Stone, IAEA, INDC(NDS)-0833, 2021). A site's number counts its element's sites in the structure's order.", "The remaining notes are on the crystal's structure and ground state.", "r²SCAN puts Cu's and Ag's filled d levels too high, so such a compound's gap is typically 0.8 to 1.5 eV too narrow, and can close."], "structure": {"cell": {"a": 6.789, "b": 8.902, "c": 7.179, "beta": 114.47}, "sites": [["Ag", "4e", 0, 0.3252, 0.25], ["Ti", "4a", 0, 0, 0], ["As", "4e", 0, 0.6833, 0.25], ["O", "4e", 0, 0.0583, 0.25], ["O", "8f", 0.0988, 0.2092, 0.6133], ["O", "8f", 0.1924, 0.431, 0.914]], "relaxed_in": "r²SCAN", "starting_structure": "a calculated one from the Alexandria database"}, "values": {"sites": {"Ag": {"Vzz_1e21_V_per_m2": 6.82, "asymmetry": 0.29}, "Ti": {"Vzz_1e21_V_per_m2": -11.3, "asymmetry": 0.2, "isotope": "49Ti", "quadrupole_coupling_size_MHz": 67.2, "highest_NQR_line_MHz": 14.3}, "As": {"Vzz_1e21_V_per_m2": -1.32, "asymmetry": 0.74, "Vzz_axis": "along b", "isotope": "75As", "quadrupole_coupling_size_MHz": 9.9, "highest_NQR_line_MHz": 5.38}, "O1": {"Vzz_1e21_V_per_m2": 1.74, "asymmetry": 0.18, "isotope": "17O", "quadrupole_coupling_size_MHz": 1.08, "highest_NQR_line_MHz": 0.322}, "O2": {"Vzz_1e21_V_per_m2": 12.7, "asymmetry": 0.17, "isotope": "17O", "quadrupole_coupling_size_MHz": 7.87, "highest_NQR_line_MHz": 2.35}, "O3": {"Vzz_1e21_V_per_m2": 12.8, "asymmetry": 0.2, "isotope": "17O", "quadrupole_coupling_size_MHz": 7.94, "highest_NQR_line_MHz": 2.36}}}, "ground_state": {"method": "r²SCAN", "program": "dft", "energy_above_hull_meV_per_atom": 4, "magnetic_order": "none"}, "notes_on_the_results": {"notes": ["By Löwdin's projections, As's p orbital along the axis of Vzz holds 0.67 electrons, and the two across it 0.66 each on average. These counts move charge from anions to cations, so they compare only between sites with like neighbours, and to about 0.03 electron. In our tests an imbalance of under 0.2 electron followed the gradient poorly."]}, "run_times": {"this_property": ["r²SCAN single point with electric field gradients (16 atoms, 245 k-points): 9 s on 16 vCPUs (AMD EPYC).", "r²SCAN single point (16 atoms, 245 k-points): 8 s on 16 vCPUs (AMD EPYC).", "Together these used 4.5 vCPU-minutes."]}}